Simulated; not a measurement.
{"formula": "Ni5Pt2", "space_group": "C2/m", "property": "magnetocrystalline anisotropy and orbital moments", "method": {"name": "r²SCAN with spin–orbit coupling, in the projected form, by second variation, summed by tetrahedra, without the spins' canting", "program": "dft", "known_error": "On 20 ferromagnetic metals in our tests, given their measured structures and orders, it had the measured easy direction for 16 and the anisotropy constant within a factor of two for 10, but another order can reverse its sign. r²SCAN has no unique form for spins that can tilt. On 60 random magnets with small cells, in the DFT code but with smearing, older PAW data and coarser k-meshes, the spin–orbit part in its multicollinear form, which we trust less, differed from the projected form's by a median of 21%, and had the other sign for 6."}, "notes": ["The anisotropy field is 2K/M, the magnetic hardness is √(K/μ₀M²), and the bound on the energy product is for a coercivity as large as that field.", "With so heavy an element, second variation can be a third off a self-consistent result.", "The anisotropy is for 0 K, and includes the dipolar energy. We haven't tested the orbital moments against measurements.", "An element's sites are numbered as they come in the structure.", "The remaining notes are on the crystal's structure and ground state.", "r²SCAN can give a metal moments that are too large, or that the real one lacks, and can choose the wrong order."], "structure": {"cell": {"a": 8.062, "b": 3.677, "c": 5.762, "beta": 98.7}, "sites": [["Ni", "2a", 0, 0, 0], ["Ni", "4i", 0.1366, 0, 0.4285], ["Ni", "4i", 0.4279, 0, 0.298], ["Pt", "4i", 0.2893, 0, 0.8452]], "relaxed_in": "r²SCAN", "starting_structure": "a calculated one from the Alexandria database"}, "values": {"anisotropy_constant_MJ_per_m3": 2.33, "anisotropy_energy_meV_per_magnetic_atom": 0.25, "easy_axis": "[1 0 −0.64]", "hard_axis": "b", "direction_is_clear_of_the_k_point_error": true, "anisotropy_field_T": 9.0, "magnetic_hardness_parameter": 2.63, "bound_on_the_energy_product_kJ_per_m3": 84, "spin_magnetisation_T": 0.65, "orbital_moments_μB": {"spins along [1 0 −0.64]": {"Ni1": 0.03, "Ni2": 0.03, "Ni3": 0.042, "Pt": 0.103}, "spins along [0.41 0 1]": {"Ni1": 0.012, "Ni2": 0.039, "Ni3": 0.046, "Pt": 0.1}}}, "ground_state": {"method": "r²SCAN", "program": "dft", "energy_above_hull_meV_per_atom": 17, "magnetic_order": "ferromagnetic"}, "notes_on_the_results": {"notes": ["Spin–orbit coupling is added to the collinear state by second variation. In r²SCAN the spin moments within atomic spheres are Ni1 0.83, Ni2 0.89, Ni3 0.90, Pt 0.36 μB. The magnetic atoms are taken to be those of Ni1, Ni2 and Ni3.", "The easiest direction is [1 0 −0.64]. Spins along [0.41 0 1] cost 0.245 meV per magnetic atom more, and along b, the hardest, 0.561. The barrier between the first two is K = 2.33 MJ/m³, to within about 0.10 from the k-points and how they are summed.", "In meV per magnetic atom, the energy along [0.41 0 1] less that along [1 0 −0.64] is made of +0.244 from spin–orbit coupling in second variation with smearing, +0.002 from removing the smearing and +0.000 from the dipolar fields between the atoms (without a sample's shape). Half the change in each element's spin–orbit energy is Ni −0.143, Pt +0.332. That splits what two elements cause together equally between them, and would add up to the first part if second order were exact.", "Orbital moments are means over a site's atoms, projected on orthogonalised (Löwdin) atomic orbitals, in second variation, and positive where parallel to the atom's spin.", "The dipolar part is summed over the spin density of the run without spin–orbit coupling. It leaves out each atom's field on itself, taking an atom to be all the points that lie nearest to it.", "In its projected form, r²SCAN sees the spin density only along the direction that is being tested, so a tilt of the spins away from that direction has no exchange field. Symmetry lets the spins cant when they lie along some of these directions. The projected form leaves out the energy of that canting, which can exceed the whole anisotropy, and reverse its sign.", "The finest k-mesh has 12,960 points. The directions' energies are summed on it by tetrahedra, which have no smearing but converge more slowly with the k-mesh. The density, the spin and orbital moments and the elements' shares have a Gaussian smearing of 0.1 eV. The PAW data and the cutoff, of 627 eV, are the defaults of the DFT code."]}, "run_times": {"this_property": ["r²SCAN single point (7 atoms, 480 k-points, spin-polarised): 24 s on 8 vCPUs (Intel Xeon).", "NumPy and SciPy, dipolar sum over the spin density: 2 s on 8 vCPUs (Intel Xeon).", "r²SCAN single point with force-theorem magnetic anisotropy, continued from the converged state, 2 runs (7 atoms, 480 k-points, spin-polarised): 3.5 min (3,840-point k-mesh for the non-self-consistent bands) and 9.2 min (12,960-point k-mesh for the non-self-consistent bands) on 8 vCPUs (Intel Xeon).", "Together these used 1.8 vCPU-hours."]}}